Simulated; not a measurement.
{"formula": "RbPbMn2Cl8", "space_group": "P-3", "property": "band gap", "method": {"name": "HSE06, without phonons or spin–orbit coupling, but for the values that name the coupling", "program": "dft", "known_error": "In our tests on 44 magnetic insulators of 3d metals, HSE06 missed the measured gap, mostly an edge of absorption, by 0.7 eV on average, and was usually too wide."}, "notes": ["The least direct gap is taken within one spin.", "HSE06 can hold up moments and open a false gap in a compound that is really a metal, as many with one d electron or a mixed valence are.", "That is with the moments along c, and is only an estimate, since a magnet's band edges may be other states in the two methods.", "The remaining notes are on the crystal's structure and ground state.", "r²SCAN+U+rVV10 can choose the wrong magnetic order, or give one to a crystal that really has none."], "structure": {"cell": {"a": 6.458, "c": 9.37}, "sites": [["Rb", "1a", 0, 0, 0], ["Pb", "1b", 0, 0, 0.5], ["Mn", "2d", "1/3", "2/3", 0.2419], ["Cl", "2d", "1/3", "2/3", -0.0012], ["Cl", "6g", -0.0186, 0.3235, 0.3194]], "relaxed_in": "r²SCAN+U+rVV10 (U = 1.7 eV on Mn)", "starting_structure": "a calculated one from the Alexandria database"}, "values": {"band_gap_eV": 0.62, "gap_type": "indirect", "valence_top_at": "M", "conduction_bottom_at": "Γ", "least_direct_gap_eV": 0.72, "least_direct_gap_at": "Γ", "band_gap_with_spin_orbit_eV": 0.63, "sizes_of_the_largest_moments_within_atomic_spheres_μB": {"Mn": 4.21, "Pb": 0.14}}, "ground_state": {"method": "r²SCAN+U+rVV10", "program": "dft", "energy_above_hull_meV_per_atom": 123, "band_gap_eV": 0.21, "band_gap_with_spin_orbit_eV": 0.23, "magnetic_order": "ferromagnetic"}, "notes_on_the_results": {"notes": ["Both edges belong to the majority spin.", "The gap with spin–orbit coupling is HSE06's, plus the 0.01 eV that the coupling adds to the gap in r²SCAN+U+rVV10 on this structure.", "The coupling changes the ground state's gap by at most a third, and on average narrows its direct gaps by under a third of the least one, so the bands are taken not to be inverted by it."]}, "run_times": {"this_property": ["HSE06 single point with band energies, 3 runs (12 atoms, 24 k-points, bands at 3 k-points, spin-polarised): 43 to 72 s each on 16 vCPUs (Intel Xeon), summing to 2.7 min.", "PBEsol+U single point, 2 runs (12 atoms, 9 k-points, spin-polarised): 5 to 7 s each on 4 vCPUs (Intel Xeon).", "PBEsol+U search for the lowest filling of the orbitals (12 atoms, 9 k-points, spin-polarised, light settings): 7 s on 4 vCPUs (Intel Xeon).", "Together these used 45 vCPU-minutes."]}}